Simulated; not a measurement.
{"formula": "MgCuAu4", "space_group": "C2/m", "property": "Bader charges", "method": {"name": "r²SCAN, with Bader's analysis of the density", "program": "our DFT code", "known_error": "In our tests on over 100 crystals, our DFT code's and VASP's mean charges of an element differed by 0.01 e in the median, and by about 0.3 e at most, in perchlorates, where our DFT code's match a calculation with all the electrons."}, "notes": ["A Bader charge is not an oxidation state: in a salt it's usually smaller, and in an alloy it also counts how the atoms share the space.", "Our own script averages the atoms' charges, and gives any maximum of the density on a bond between two like atoms of a non-metal or metalloid to those atoms.", "Electrons between the atoms, as in an electride, count as an atom's unless the density has a maximum there.", "The values leave out spin–orbit coupling."], "structure": {"cell": {"a": 9.502, "b": 3.661, "c": 5.985, "beta": 108.39}, "sites": [["Mg", "2a", 0, 0, 0], ["Cu", "2c", 0, 0, 0.5], ["Au", "4i", 0.3367, 0, 0.1761], ["Au", "4i", 0.3473, 0, 0.6646]], "relaxed_in": "r²SCAN", "starting_structure": "a calculated one from the Alexandria database"}, "values": {"mean_charges_e": {"Mg": 1.65, "Cu": 0.32, "Au": -0.49}, "mean_basin_volumes_Å3": {"Mg": 5.4, "Cu": 11.9, "Au": 20.4}}, "ground_state": {"method": "r²SCAN", "program": "our DFT code", "energy_above_hull_meV_per_atom": 39, "magnetic_order": "none"}, "run_times": {"this_property": ["Our DFT code, r²SCAN single point with Bader charges (6 atoms, 972 k-points): 38 s on 4 vCPUs (AMD EPYC)."]}}